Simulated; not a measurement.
{"material": "amorphous Ta₀.₈Y₀.₂O₂.₃ on 4H-SiC", "family": "amorphous insulators on GaN and silicon carbide", "design": {"channel": "4H-SiC", "host": "Ta", "guest": "Y", "share": 0.2, "nitrogen": 0}, "what": "one periodic stack of amorphous Ta₀.₈Y₀.₂O₂.₃ and 4H-SiC(0001), with two interfaces", "formula": "Ta24Y6C120H24O81Si120", "method": "Quenched from the melt with the learned potential PET-MAD, and partly relaxed in r²SCAN with the channel's inner planes held. The barriers use this stack's line-up, HSE06 edges for the channel, and dielectric-dependent PBE0 edges for the vibrating glass. The channel is two mirrored halves, whose backs are capped with hydrogen and face each other across a gap.", "check_against_measurements": {"summary": "Barriers for holes were compared with 18 photoemission values from three groups, mostly of simple oxides on GaN. A change of insulator within one group's values was 0.63 eV off, against 1.03 eV for predicting no change, but among the metal oxides alone it was hardly better than predicting no change. Barriers for electrons failed the same check (1.6 eV off, no better than no change), and oxynitrides, the interface's own dipole and the other properties are unchecked.", "properties": {"barrier for holes": {"bar": "missed, with an error in a change of 0.63 eV, where 0.5 was allowed and predicting no change gives 1.03", "least_change_taken_as_resolved": "0.65 eV"}}, "failed": {"barrier for electrons": "an error in a change of 1.63 eV, against a bar of 0.50 and 1.60 for predicting no change"}}, "known_limit": "Against 12 measured cases on GaN and SiC, ten of this method's conduction edges were within about 0.8 eV, as often high as low. MgO's was about 3 eV too low, and that of an oxide of Al and Ti 1.5 eV too high. So a change in the barrier for electrons between insulators was no better than predicting none.", "caveats": ["By our own rule, a cell is partly crystallised if its cations' strongest Bragg peak is over half a perfect crystal's. Glassy ones have 0.15 to 0.4 of it, and some lie between.", "The hybrid's gaps of these glasses can miss those of real films by about 2 eV either way. Silica's is 9.9 eV against a measured 8.9 (Afanas'ev and Stesmans, 2000), and MgO's barriers on GaN are 2.3 eV for holes and 0.1 for electrons, against a measured 1.2 and 2.8 (Supardan and colleagues, 2019)."], "quench_ps": 13.8, "partly_crystallised": false, "strongest_bragg_peak_of_the_cations": 0.233, "barriers_ev": {"electrons": 0.612, "holes": 1.82}, "r2scan_gap_at_one_k_point_ev": 2.665, "largest_force_left_ev_angstrom": 0.1, "structure_from_learned_potential": {"lattice_angstrom": [[9.228, 5.328, 0.0], [-9.228, 5.328, 0.0], [0.0, 0.0, 46.879]], "sites_fractional": [["Si", 0.9978, 0.5027, 0.5855], ["Si", 0.1711, 0.8372, 0.5852], ["Si", 0.0048, 0.0031, 0.5858], ["Si", 0.164, 0.334, 0.5839], ["Si", 0.3333, 0.6682, 0.5833], ["Si", 0.3318, 0.1683, 0.5819], ["Si", 0.4991, 0.5009, 0.5855], ["Si", 0.6683, 0.8379, 0.5855], ["Si", 0.5015, 0.0022, 0.5839], ["Si", 0.664, 0.3389, 0.587], ["Si", 0.8333, 0.6675, 0.5865], ["Si", 0.8361, 0.171, 0.5838], ["C", 0.1665, 0.6691, 0.5715], ["C", 0.3354, 0.0018, 0.5706], ["C", 0.1651, 0.1682, 0.5703], ["C", 0.3329, 0.5007, 0.5717], ["C", 0.5016, 0.8356, 0.5709], ["C", 0.4997, 0.3359, 0.5712], ["C", 0.6661, 0.669, 0.5724], ["C", 0.8368, 0.0026, 0.5718], ["C", 0.6675, 0.1711, 0.5724], ["C", 0.8308, 0.5012, 0.5718], ["C", 0.0024, 0.8353, 0.5726], ["C", 0.9999, 0.3369, 0.5708], ["Si", 0.166, 0.6671, 0.5311], ["Si", 0.3335, 0.9998, 0.5305], ["Si", 0.1656, 0.1666, 0.5305], ["Si", 0.3334, 0.5, 0.531], ["Si", 0.5005, 0.8337, 0.5308], ["Si", 0.5008, 0.3344, 0.531], ["Si", 0.6666, 0.667, 0.5316], ["Si", 0.8342, 0.0002, 0.5312], ["Si", 0.6669, 0.1681, 0.5313], ["Si", 0.8325, 0.5001, 0.5316], ["Si", 0.0003, 0.8334, 0.5316], ["Si", 0.9997, 0.3339, 0.5308], ["C", 0.1667, 0.5, 0.5175], ["C", 0.3333, 0.8333, 0.5175], ["C", 0.1667, 1.0, 0.5175], ["C", 0.3333, 0.3333, 0.5175], ["C", 0.5, 0.6667, 0.5175], ["C", 0.5, 0.1667, 0.5175], ["C", 0.6667, 0.5, 0.5175], ["C", 0.8333, 0.8333, 0.5175], ["C", 0.6667, 1.0, 0.5175], ["C", 0.8333, 0.3333, 0.5175], ["C", 0.0, 0.6667, 0.5175], ["C", 0.0, 0.1667, 0.5175], ["Si", 0.1667, 0.5, 0.4772], ["Si", 0.3333, 0.8333, 0.4772], ["Si", 0.1667, 1.0, 0.4772], ["Si", 0.3333, 0.3333, 0.4772], ["Si", 0.5, 0.6667, 0.4772], ["Si", 0.5, 0.1667, 0.4772], ["Si", 0.6667, 0.5, 0.4772], ["Si", 0.8333, 0.8333, 0.4772], ["Si", 0.6667, 1.0, 0.4772], ["Si", 0.8333, 0.3333, 0.4772], ["Si", 0.0, 0.6667, 0.4772], ["Si", 0.0, 0.1667, 0.4772], ["C", 0.1667, 0.6667, 0.4637], ["C", 0.3333, 0.0, 0.4637], ["C", 0.1667, 0.1667, 0.4637], ["C", 0.3333, 0.5, 0.4637], ["C", 0.5, 0.8333, 0.4637], ["C", 0.5, 0.3333, 0.4637], ["C", 0.6667, 0.6667, 0.4637], ["C", 0.8333, 0.0, 0.4637], ["C", 0.6667, 0.1667, 0.4637], ["C", 0.8333, 0.5, 0.4637], ["C", 0.0, 0.8333, 0.4637], ["C", 0.0, 0.3333, 0.4637], ["Si", 0.1667, 0.6667, 0.4234], ["Si", 0.3333, 0.0, 0.4234], ["Si", 0.1667, 0.1667, 0.4234], ["Si", 0.3333, 0.5, 0.4234], ["Si", 0.5, 0.8333, 0.4234], ["Si", 0.5, 0.3333, 0.4234], ["Si", 0.6667, 0.6667, 0.4234], ["Si", 0.8333, 0.0, 0.4234], ["Si", 0.6667, 0.1667, 0.4234], ["Si", 0.8333, 0.5, 0.4234], ["Si", 0.0, 0.8333, 0.4234], ["Si", 0.0, 0.3333, 0.4234], ["C", 1.0, 0.5, 0.4101], ["C", 0.1667, 0.8333, 0.4101], ["C", 0.0, 0.0, 0.4101], ["C", 0.1667, 0.3333, 0.4101], ["C", 0.3333, 0.6667, 0.4101], ["C", 0.3333, 0.1667, 0.4101], ["C", 0.5, 0.5, 0.4101], ["C", 0.6667, 0.8333, 0.4101], ["C", 0.5, 1.0, 0.4101], ["C", 0.6667, 0.3333, 0.4101], ["C", 0.8333, 0.6667, 0.4101], ["C", 0.8333, 0.1667, 0.4101], ["Si", 1.0, 0.5, 0.3697], ["Si", 0.1667, 0.8333, 0.3697], ["Si", 0.0, 0.0, 0.3697], ["Si", 0.1667, 0.3333, 0.3697], ["Si", 0.3333, 0.6667, 0.3697], ["Si", 0.3333, 0.1667, 0.3697], ["Si", 0.5, 0.5, 0.3697], ["Si", 0.6667, 0.8333, 0.3697], ["Si", 0.5, 1.0, 0.3697], ["Si", 0.6667, 0.3333, 0.3697], ["Si", 0.8333, 0.6667, 0.3697], ["Si", 0.8333, 0.1667, 0.3697], ["C", 0.1667, 0.6667, 0.3563], ["C", 0.3333, 0.0, 0.3563], ["C", 0.1667, 0.1667, 0.3563], ["C", 0.3333, 0.5, 0.3563], ["C", 0.5, 0.8333, 0.3563], ["C", 0.5, 0.3333, 0.3563], ["C", 0.6667, 0.6667, 0.3563], ["C", 0.8333, 0.0, 0.3563], ["C", 0.6667, 0.1667, 0.3563], ["C", 0.8333, 0.5, 0.3563], ["C", 0.0, 0.8333, 0.3563], ["C", 0.0, 0.3333, 0.3563], ["H", 0.1667, 0.6667, 0.3335], ["H", 0.3333, 0.0, 0.3335], ["H", 0.1667, 0.1667, 0.3335], ["H", 0.3333, 0.5, 0.3335], ["H", 0.5, 0.8333, 0.3335], ["H", 0.5, 0.3333, 0.3335], ["H", 0.6667, 0.6667, 0.3335], ["H", 0.8333, 0.0, 0.3335], ["H", 0.6667, 0.1667, 0.3335], ["H", 0.8333, 0.5, 0.3335], ["H", 0.0, 0.8333, 0.3335], ["H", 0.0, 0.3333, 0.3335], ["Si", 0.9952, 0.4959, 0.997], ["Si", 0.167, 0.8431, 0.9989], ["Si", 0.9967, 0.0024, 0.9994], ["Si", 0.1668, 0.337, 0.0014], ["Si", 0.3356, 0.6678, 0.9994], ["Si", 0.3361, 0.1699, 0.0038], ["Si", 0.4965, 0.4988, 0.9985], ["Si", 0.6679, 0.8368, 0.9997], ["Si", 0.4958, 0.9956, 0.9997], ["Si", 0.6634, 0.3375, 0.9996], ["Si", 0.8306, 0.6645, 0.0002], ["Si", 0.831, 0.1664, 0.0013], ["C", 0.1649, 0.6684, 0.0102], ["C", 0.3341, 0.0004, 0.0146], ["C", 0.1638, 0.1668, 0.0137], ["C", 0.3347, 0.5024, 0.0136], ["C", 0.5005, 0.8331, 0.0136], ["C", 0.5011, 0.3392, 0.0145], ["C", 0.6632, 0.6665, 0.0122], ["C", 0.8323, 0.0003, 0.0141], ["C", 0.6625, 0.1675, 0.0121], ["C", 0.8336, 0.4996, 0.0131], ["C", 0.9968, 0.8348, 0.0126], ["C", 0.9983, 0.3344, 0.0134], ["Si", 0.1659, 0.6668, 0.0524], ["Si", 0.3337, 0.9994, 0.0542], ["Si", 0.1653, 0.1663, 0.054], ["Si", 0.3344, 0.5008, 0.0538], ["Si", 0.5002, 0.8331, 0.0537], ["Si", 0.5009, 0.3354, 0.0542], ["Si", 0.6654, 0.6663, 0.0532], ["Si", 0.8333, 0.9997, 0.054], ["Si", 0.6655, 0.1668, 0.0532], ["Si", 0.8339, 0.4998, 0.0533], ["Si", 0.9994, 0.8337, 0.0533], ["Si", 0.9996, 0.3341, 0.0536], ["C", 0.1667, 0.5, 0.067], ["C", 0.3333, 0.8333, 0.067], ["C", 0.1667, 1.0, 0.067], ["C", 0.3333, 0.3333, 0.067], ["C", 0.5, 0.6667, 0.067], ["C", 0.5, 0.1667, 0.067], ["C", 0.6667, 0.5, 0.067], ["C", 0.8333, 0.8333, 0.067], ["C", 0.6667, 1.0, 0.067], ["C", 0.8333, 0.3333, 0.067], ["C", 0.0, 0.6667, 0.067], ["C", 0.0, 0.1667, 0.067], ["Si", 0.1667, 0.5, 0.1074], ["Si", 0.3333, 0.8333, 0.1074], ["Si", 0.1667, 1.0, 0.1074], ["Si", 0.3333, 0.3333, 0.1074], ["Si", 0.5, 0.6667, 0.1074], ["Si", 0.5, 0.1667, 0.1074], ["Si", 0.6667, 0.5, 0.1074], ["Si", 0.8333, 0.8333, 0.1074], ["Si", 0.6667, 1.0, 0.1074], ["Si", 0.8333, 0.3333, 0.1074], ["Si", 0.0, 0.6667, 0.1074], ["Si", 0.0, 0.1667, 0.1074], ["C", 0.1667, 0.6667, 0.1209], ["C", 0.3333, 0.0, 0.1209], ["C", 0.1667, 0.1667, 0.1209], ["C", 0.3333, 0.5, 0.1209], ["C", 0.5, 0.8333, 0.1209], ["C", 0.5, 0.3333, 0.1209], ["C", 0.6667, 0.6667, 0.1209], ["C", 0.8333, 0.0, 0.1209], ["C", 0.6667, 0.1667, 0.1209], ["C", 0.8333, 0.5, 0.1209], ["C", 0.0, 0.8333, 0.1209], ["C", 0.0, 0.3333, 0.1209], ["Si", 0.1667, 0.6667, 0.1611], ["Si", 0.3333, 0.0, 0.1611], ["Si", 0.1667, 0.1667, 0.1611], ["Si", 0.3333, 0.5, 0.1611], ["Si", 0.5, 0.8333, 0.1611], ["Si", 0.5, 0.3333, 0.1611], ["Si", 0.6667, 0.6667, 0.1611], ["Si", 0.8333, 0.0, 0.1611], ["Si", 0.6667, 0.1667, 0.1611], ["Si", 0.8333, 0.5, 0.1611], ["Si", 0.0, 0.8333, 0.1611], ["Si", 0.0, 0.3333, 0.1611], ["C", 1.0, 0.5, 0.1744], ["C", 0.1667, 0.8333, 0.1744], ["C", 0.0, 0.0, 0.1744], ["C", 0.1667, 0.3333, 0.1744], ["C", 0.3333, 0.6667, 0.1744], ["C", 0.3333, 0.1667, 0.1744], ["C", 0.5, 0.5, 0.1744], ["C", 0.6667, 0.8333, 0.1744], ["C", 0.5, 1.0, 0.1744], ["C", 0.6667, 0.3333, 0.1744], ["C", 0.8333, 0.6667, 0.1744], ["C", 0.8333, 0.1667, 0.1744], ["Si", 1.0, 0.5, 0.2148], ["Si", 0.1667, 0.8333, 0.2148], ["Si", 0.0, 0.0, 0.2148], ["Si", 0.1667, 0.3333, 0.2148], ["Si", 0.3333, 0.6667, 0.2148], ["Si", 0.3333, 0.1667, 0.2148], ["Si", 0.5, 0.5, 0.2148], ["Si", 0.6667, 0.8333, 0.2148], ["Si", 0.5, 1.0, 0.2148], ["Si", 0.6667, 0.3333, 0.2148], ["Si", 0.8333, 0.6667, 0.2148], ["Si", 0.8333, 0.1667, 0.2148], ["C", 0.1667, 0.6667, 0.2283], ["C", 0.3333, 0.0, 0.2283], ["C", 0.1667, 0.1667, 0.2283], ["C", 0.3333, 0.5, 0.2283], ["C", 0.5, 0.8333, 0.2283], ["C", 0.5, 0.3333, 0.2283], ["C", 0.6667, 0.6667, 0.2283], ["C", 0.8333, 0.0, 0.2283], ["C", 0.6667, 0.1667, 0.2283], ["C", 0.8333, 0.5, 0.2283], ["C", 0.0, 0.8333, 0.2283], ["C", 0.0, 0.3333, 0.2283], ["H", 0.1667, 0.6667, 0.2511], ["H", 0.3333, 0.0, 0.2511], ["H", 0.1667, 0.1667, 0.2511], ["H", 0.3333, 0.5, 0.2511], ["H", 0.5, 0.8333, 0.2511], ["H", 0.5, 0.3333, 0.2511], ["H", 0.6667, 0.6667, 0.2511], ["H", 0.8333, 0.0, 0.2511], ["H", 0.6667, 0.1667, 0.2511], ["H", 0.8333, 0.5, 0.2511], ["H", 0.0, 0.8333, 0.2511], ["H", 0.0, 0.3333, 0.2511], ["O", 0.7435, 0.3502, 0.7416], ["Ta", 0.2182, 0.0571, 0.9407], ["O", 0.7658, 0.6924, 0.9163], ["O", 0.4428, 0.4666, 0.6823], ["O", 0.565, 0.4058, 0.902], ["Ta", 0.8086, 0.654, 0.8298], ["O", 0.2074, 0.6795, 0.6723], ["O", 0.1738, 0.8871, 0.9656], ["Y", 0.7573, 0.0431, 0.8702], ["O", 0.1042, 0.798, 0.8701], ["O", 0.0129, 0.6376, 0.762], ["O", 0.3983, 0.2038, 0.6657], ["Y", 0.8087, 0.8068, 0.6519], ["O", 0.1472, 0.3212, 0.6186], ["Ta", 0.839, 0.2276, 0.8056], ["O", 0.4187, 0.9994, 0.8571], ["O", 0.6492, 0.9641, 0.9191], ["Ta", 0.7107, 0.3871, 0.8771], ["Ta", 0.9635, 0.404, 0.9218], ["O", 0.5159, 0.2747, 0.8522], ["O", 0.1401, 0.1593, 0.668], ["O", 0.5082, 0.8712, 0.6663], ["O", 0.0863, 0.908, 0.9139], ["Ta", 0.015, 0.2091, 0.6484], ["O", 0.8371, 0.0307, 0.6634], ["O", 0.0303, 0.8695, 0.6693], ["Ta", 0.0972, 0.1924, 0.801], ["O", 0.9116, 0.2098, 0.9176], ["O", 0.7005, 0.2147, 0.8831], ["O", 0.9977, 0.3392, 0.6691], ["O", 0.8844, 0.9693, 0.9027], ["Ta", 0.3353, 0.8088, 0.6454], ["O", 0.5839, 0.8197, 0.8663], ["Ta", 0.4666, 0.8266, 0.9359], ["O", 0.3443, 0.1769, 0.9699], ["O", 0.2775, 0.6305, 0.8547], ["Y", 0.4677, 0.4921, 0.7797], ["O", 0.8553, 0.8326, 0.8525], ["O", 0.2336, 0.3548, 0.7827], ["O", 0.4548, 0.6484, 0.9161], ["Ta", 0.3028, 0.4391, 0.934], ["O", 0.2001, 0.8583, 0.6207], ["Ta", 0.2153, 0.0536, 0.6492], ["O", 0.2311, 0.2377, 0.9279], ["Y", 0.0586, 0.5879, 0.8455], ["O", 0.1652, 0.4928, 0.9218], ["O", 0.256, 0.1126, 0.8756], ["O", 0.2918, 0.9435, 0.6701], ["Ta", 0.5161, 0.3944, 0.6536], ["O", 0.4807, 0.962, 0.9652], ["O", 0.8285, 0.1534, 0.9668], ["O", 0.653, 0.3582, 0.9653], ["O", 0.3917, 0.071, 0.7489], ["O", 0.1469, 0.8529, 0.7257], ["O", 0.9777, 0.4708, 0.9623], ["Ta", 0.5777, 0.5812, 0.7128], ["O", 0.3407, 0.8261, 0.9091], ["O", 0.5032, 0.9929, 0.6196], ["Ta", 0.2822, 0.948, 0.885], ["O", 0.9722, 0.4149, 0.8124], ["O", 0.0207, 0.011, 0.6214], ["O", 0.9584, 0.4473, 0.8823], ["O", 0.9922, 0.5019, 0.6195], ["O", 0.8103, 0.6459, 0.9659], ["Ta", 0.3571, 0.308, 0.8638], ["Ta", 0.916, 0.805, 0.8898], ["O", 0.8385, 0.1713, 0.6195], ["O", 0.493, 0.49, 0.6206], ["O", 0.8376, 0.612, 0.873], ["O", 0.3567, 0.6686, 0.9644], ["O", 0.7663, 0.4485, 0.8363], ["O", 0.691, 0.4867, 0.673], ["O", 0.7626, 0.6308, 0.7338], ["Ta", 0.4341, 0.6355, 0.8719], ["O", 0.9901, 0.0134, 0.9633], ["Ta", 0.8747, 0.5458, 0.7352], ["O", 0.652, 0.3465, 0.622], ["Ta", 0.5051, 0.129, 0.8218], ["O", 0.931, 0.1524, 0.8315], ["O", 0.9578, 0.5843, 0.6972], ["Ta", 0.6696, 0.0306, 0.6482], ["O", 0.6888, 0.1874, 0.6659], ["O", 0.8053, 0.4541, 0.9193], ["O", 0.4763, 0.2758, 0.7951], ["O", 0.4863, 0.5211, 0.8491], ["Ta", 0.8317, 0.0207, 0.939], ["Ta", 0.54, 0.2438, 0.7587], ["O", 0.6787, 0.6265, 0.8015], ["O", 0.9329, 0.1791, 0.778], ["Ta", 0.1178, 0.783, 0.6904], ["O", 0.3351, 0.6799, 0.6184], ["O", 0.3554, 0.9759, 0.8041], ["O", 0.8307, 0.6709, 0.6208], ["O", 0.1059, 0.0361, 0.7878], ["O", 0.2272, 0.2635, 0.8348], ["O", 0.1834, 0.3627, 0.9673], ["O", 0.6791, 0.7412, 0.6903], ["O", 0.6692, 0.1044, 0.8322], ["O", 0.4917, 0.627, 0.7412], ["O", 0.6758, 0.8572, 0.6204], ["Y", 0.8472, 0.4203, 0.6547], ["Y", 0.1738, 0.8871, 0.7732], ["O", 0.6509, 0.1907, 0.7872], ["O", 0.3143, 0.4191, 0.8904], ["O", 0.3175, 0.1601, 0.6165], ["O", 0.4904, 0.4914, 0.9612], ["O", 0.9891, 0.7191, 0.815], ["Ta", 0.6788, 0.5086, 0.9379], ["O", 0.369, 0.0702, 0.9198], ["O", 0.5093, 0.3899, 0.742], ["O", 0.6799, 0.8565, 0.9642]]}, "structure_after_r2scan": {"lattice_angstrom": [[9.228, 5.328, 0.0], [-9.228, 5.328, 0.0], [0.0, 0.0, 46.879]], "sites_fractional": [["Si", 0.9986, 0.5012, 0.5854], ["Si", 0.172, 0.8363, 0.5851], ["Si", 0.0048, 0.0014, 0.5852], ["Si", 0.1646, 0.3324, 0.5838], ["Si", 0.3337, 0.6665, 0.5831], ["Si", 0.3327, 0.168, 0.582], ["Si", 0.5001, 0.4993, 0.5853], ["Si", 0.6688, 0.8363, 0.5851], ["Si", 0.5018, 0.0004, 0.584], ["Si", 0.665, 0.3364, 0.5862], ["Si", 0.8336, 0.6655, 0.5861], ["Si", 0.8368, 0.1692, 0.5837], ["C", 0.167, 0.668, 0.5715], ["C", 0.3362, 0.0016, 0.5708], ["C", 0.1662, 0.1672, 0.5702], ["C", 0.3335, 0.4993, 0.5717], ["C", 0.5017, 0.8341, 0.5709], ["C", 0.5005, 0.3346, 0.571], ["C", 0.6668, 0.6678, 0.5723], ["C", 0.837, 0.0016, 0.5716], ["C", 0.668, 0.1691, 0.5723], ["C", 0.8317, 0.4998, 0.5716], ["C", 0.0028, 0.8337, 0.5725], ["C", 0.0004, 0.3356, 0.5708], ["Si", 0.166, 0.6669, 0.5311], ["Si", 0.3338, 0.9998, 0.5306], ["Si", 0.1658, 0.1664, 0.5305], ["Si", 0.3335, 0.4996, 0.531], ["Si", 0.5005, 0.8334, 0.5308], ["Si", 0.5008, 0.3341, 0.5309], ["Si", 0.6665, 0.6667, 0.5316], ["Si", 0.8344, 0.0001, 0.5311], ["Si", 0.6669, 0.1676, 0.5313], ["Si", 0.8326, 0.4997, 0.5314], ["Si", 0.0005, 0.8331, 0.5315], ["Si", 0.9998, 0.3337, 0.5308], ["C", 0.1667, 0.5, 0.5175], ["C", 0.3333, 0.8333, 0.5175], ["C", 0.1667, 1.0, 0.5175], ["C", 0.3333, 0.3333, 0.5175], ["C", 0.5, 0.6667, 0.5175], ["C", 0.5, 0.1667, 0.5175], ["C", 0.6667, 0.5, 0.5175], ["C", 0.8333, 0.8333, 0.5175], ["C", 0.6667, 1.0, 0.5175], ["C", 0.8333, 0.3333, 0.5175], ["C", 0.0, 0.6667, 0.5175], ["C", 0.0, 0.1667, 0.5175], ["Si", 0.1667, 0.5, 0.4772], ["Si", 0.3333, 0.8333, 0.4772], ["Si", 0.1667, 1.0, 0.4772], ["Si", 0.3333, 0.3333, 0.4772], ["Si", 0.5, 0.6667, 0.4772], ["Si", 0.5, 0.1667, 0.4772], ["Si", 0.6667, 0.5, 0.4772], ["Si", 0.8333, 0.8333, 0.4772], ["Si", 0.6667, 1.0, 0.4772], ["Si", 0.8333, 0.3333, 0.4772], ["Si", 0.0, 0.6667, 0.4772], ["Si", 0.0, 0.1667, 0.4772], ["C", 0.1667, 0.6667, 0.4637], ["C", 0.3333, 0.0, 0.4637], ["C", 0.1667, 0.1667, 0.4637], ["C", 0.3333, 0.5, 0.4637], ["C", 0.5, 0.8333, 0.4637], ["C", 0.5, 0.3333, 0.4637], ["C", 0.6667, 0.6667, 0.4637], ["C", 0.8333, 0.0, 0.4637], ["C", 0.6667, 0.1667, 0.4637], ["C", 0.8333, 0.5, 0.4637], ["C", 0.0, 0.8333, 0.4637], ["C", 0.0, 0.3333, 0.4637], ["Si", 0.1667, 0.6667, 0.4234], ["Si", 0.3333, 0.0, 0.4234], ["Si", 0.1667, 0.1667, 0.4234], ["Si", 0.3333, 0.5, 0.4234], ["Si", 0.5, 0.8333, 0.4234], ["Si", 0.5, 0.3333, 0.4234], ["Si", 0.6667, 0.6667, 0.4234], ["Si", 0.8333, 0.0, 0.4234], ["Si", 0.6667, 0.1667, 0.4234], ["Si", 0.8333, 0.5, 0.4234], ["Si", 0.0, 0.8333, 0.4234], ["Si", 0.0, 0.3333, 0.4234], ["C", 1.0, 0.5, 0.4101], ["C", 0.1667, 0.8333, 0.4101], ["C", 0.0, 0.0, 0.4101], ["C", 0.1667, 0.3333, 0.4101], ["C", 0.3333, 0.6667, 0.4101], ["C", 0.3333, 0.1667, 0.4101], ["C", 0.5, 0.5, 0.4101], ["C", 0.6667, 0.8333, 0.4101], ["C", 0.5, 1.0, 0.4101], ["C", 0.6667, 0.3333, 0.4101], ["C", 0.8333, 0.6667, 0.4101], ["C", 0.8333, 0.1667, 0.4101], ["Si", 1.0, 0.5, 0.3697], ["Si", 0.1667, 0.8333, 0.3697], ["Si", 0.0, 0.0, 0.3697], ["Si", 0.1667, 0.3333, 0.3697], ["Si", 0.3333, 0.6667, 0.3697], ["Si", 0.3333, 0.1667, 0.3697], ["Si", 0.5, 0.5, 0.3697], ["Si", 0.6667, 0.8333, 0.3697], ["Si", 0.5, 1.0, 0.3697], ["Si", 0.6667, 0.3333, 0.3697], ["Si", 0.8333, 0.6667, 0.3697], ["Si", 0.8333, 0.1667, 0.3697], ["C", 0.1667, 0.6667, 0.3563], ["C", 0.3333, 0.0, 0.3563], ["C", 0.1667, 0.1667, 0.3563], ["C", 0.3333, 0.5, 0.3563], ["C", 0.5, 0.8333, 0.3563], ["C", 0.5, 0.3333, 0.3563], ["C", 0.6667, 0.6667, 0.3563], ["C", 0.8333, 0.0, 0.3563], ["C", 0.6667, 0.1667, 0.3563], ["C", 0.8333, 0.5, 0.3563], ["C", 0.0, 0.8333, 0.3563], ["C", 0.0, 0.3333, 0.3563], ["H", 0.1667, 0.6667, 0.3335], ["H", 0.3333, 0.0, 0.3335], ["H", 0.1667, 0.1667, 0.3335], ["H", 0.3333, 0.5, 0.3335], ["H", 0.5, 0.8333, 0.3335], ["H", 0.5, 0.3333, 0.3335], ["H", 0.6667, 0.6667, 0.3335], ["H", 0.8333, 0.0, 0.3335], ["H", 0.6667, 0.1667, 0.3335], ["H", 0.8333, 0.5, 0.3335], ["H", 0.0, 0.8333, 0.3335], ["H", 0.0, 0.3333, 0.3335], ["Si", 0.9957, 0.4936, 0.9973], ["Si", 0.1665, 0.8397, 0.999], ["Si", 0.9969, 0.9994, 0.9997], ["Si", 0.1666, 0.3344, 0.0013], ["Si", 0.3351, 0.6652, 0.9995], ["Si", 0.3358, 0.1669, 0.0035], ["Si", 0.496, 0.4957, 0.9987], ["Si", 0.6674, 0.8339, 0.9999], ["Si", 0.4956, 0.9932, 0.9997], ["Si", 0.6632, 0.3339, 0.9999], ["Si", 0.8299, 0.6613, 0.0], ["Si", 0.8312, 0.1642, 0.0008], ["C", 0.1649, 0.6663, 0.0103], ["C", 0.3339, 0.998, 0.0145], ["C", 0.1643, 0.165, 0.0136], ["C", 0.3342, 0.4998, 0.0136], ["C", 0.5002, 0.8309, 0.0136], ["C", 0.5004, 0.3359, 0.0145], ["C", 0.6632, 0.6642, 0.0122], ["C", 0.8323, 0.9986, 0.0139], ["C", 0.6629, 0.1649, 0.012], ["C", 0.8336, 0.4974, 0.0131], ["C", 0.9961, 0.8316, 0.0126], ["C", 0.9982, 0.3317, 0.0133], ["Si", 0.1659, 0.6664, 0.0525], ["Si", 0.3336, 0.999, 0.0541], ["Si", 0.1653, 0.166, 0.0539], ["Si", 0.3344, 0.5003, 0.0537], ["Si", 0.5, 0.8327, 0.0537], ["Si", 0.5007, 0.3348, 0.0541], ["Si", 0.6653, 0.6658, 0.0532], ["Si", 0.8333, 0.9995, 0.0539], ["Si", 0.6655, 0.1663, 0.0532], ["Si", 0.8338, 0.4994, 0.0533], ["Si", 0.9991, 0.8329, 0.0533], ["Si", 0.9995, 0.3333, 0.0535], ["C", 0.1667, 0.5, 0.067], ["C", 0.3333, 0.8333, 0.067], ["C", 0.1667, 1.0, 0.067], ["C", 0.3333, 0.3333, 0.067], ["C", 0.5, 0.6667, 0.067], ["C", 0.5, 0.1667, 0.067], ["C", 0.6667, 0.5, 0.067], ["C", 0.8333, 0.8333, 0.067], ["C", 0.6667, 1.0, 0.067], ["C", 0.8333, 0.3333, 0.067], ["C", 0.0, 0.6667, 0.067], ["C", 0.0, 0.1667, 0.067], ["Si", 0.1667, 0.5, 0.1074], ["Si", 0.3333, 0.8333, 0.1074], ["Si", 0.1667, 1.0, 0.1074], ["Si", 0.3333, 0.3333, 0.1074], ["Si", 0.5, 0.6667, 0.1074], ["Si", 0.5, 0.1667, 0.1074], ["Si", 0.6667, 0.5, 0.1074], ["Si", 0.8333, 0.8333, 0.1074], ["Si", 0.6667, 1.0, 0.1074], ["Si", 0.8333, 0.3333, 0.1074], ["Si", 0.0, 0.6667, 0.1074], ["Si", 0.0, 0.1667, 0.1074], ["C", 0.1667, 0.6667, 0.1209], ["C", 0.3333, 0.0, 0.1209], ["C", 0.1667, 0.1667, 0.1209], ["C", 0.3333, 0.5, 0.1209], ["C", 0.5, 0.8333, 0.1209], ["C", 0.5, 0.3333, 0.1209], ["C", 0.6667, 0.6667, 0.1209], ["C", 0.8333, 0.0, 0.1209], ["C", 0.6667, 0.1667, 0.1209], ["C", 0.8333, 0.5, 0.1209], ["C", 0.0, 0.8333, 0.1209], ["C", 0.0, 0.3333, 0.1209], ["Si", 0.1667, 0.6667, 0.1611], ["Si", 0.3333, 0.0, 0.1611], ["Si", 0.1667, 0.1667, 0.1611], ["Si", 0.3333, 0.5, 0.1611], ["Si", 0.5, 0.8333, 0.1611], ["Si", 0.5, 0.3333, 0.1611], ["Si", 0.6667, 0.6667, 0.1611], ["Si", 0.8333, 0.0, 0.1611], ["Si", 0.6667, 0.1667, 0.1611], ["Si", 0.8333, 0.5, 0.1611], ["Si", 0.0, 0.8333, 0.1611], ["Si", 0.0, 0.3333, 0.1611], ["C", 1.0, 0.5, 0.1744], ["C", 0.1667, 0.8333, 0.1744], ["C", 0.0, 0.0, 0.1744], ["C", 0.1667, 0.3333, 0.1744], ["C", 0.3333, 0.6667, 0.1744], ["C", 0.3333, 0.1667, 0.1744], ["C", 0.5, 0.5, 0.1744], ["C", 0.6667, 0.8333, 0.1744], ["C", 0.5, 1.0, 0.1744], ["C", 0.6667, 0.3333, 0.1744], ["C", 0.8333, 0.6667, 0.1744], ["C", 0.8333, 0.1667, 0.1744], ["Si", 1.0, 0.5, 0.2148], ["Si", 0.1667, 0.8333, 0.2148], ["Si", 0.0, 0.0, 0.2148], ["Si", 0.1667, 0.3333, 0.2148], ["Si", 0.3333, 0.6667, 0.2148], ["Si", 0.3333, 0.1667, 0.2148], ["Si", 0.5, 0.5, 0.2148], ["Si", 0.6667, 0.8333, 0.2148], ["Si", 0.5, 1.0, 0.2148], ["Si", 0.6667, 0.3333, 0.2148], ["Si", 0.8333, 0.6667, 0.2148], ["Si", 0.8333, 0.1667, 0.2148], ["C", 0.1667, 0.6667, 0.2283], ["C", 0.3333, 0.0, 0.2283], ["C", 0.1667, 0.1667, 0.2283], ["C", 0.3333, 0.5, 0.2283], ["C", 0.5, 0.8333, 0.2283], ["C", 0.5, 0.3333, 0.2283], ["C", 0.6667, 0.6667, 0.2283], ["C", 0.8333, 0.0, 0.2283], ["C", 0.6667, 0.1667, 0.2283], ["C", 0.8333, 0.5, 0.2283], ["C", 0.0, 0.8333, 0.2283], ["C", 0.0, 0.3333, 0.2283], ["H", 0.1667, 0.6667, 0.2511], ["H", 0.3333, 0.0, 0.2511], ["H", 0.1667, 0.1667, 0.2511], ["H", 0.3333, 0.5, 0.2511], ["H", 0.5, 0.8333, 0.2511], ["H", 0.5, 0.3333, 0.2511], ["H", 0.6667, 0.6667, 0.2511], ["H", 0.8333, 0.0, 0.2511], ["H", 0.6667, 0.1667, 0.2511], ["H", 0.8333, 0.5, 0.2511], ["H", 0.0, 0.8333, 0.2511], ["H", 0.0, 0.3333, 0.2511], ["O", 0.7612, 0.3334, 0.7412], ["Ta", 0.219, 0.05, 0.9407], ["O", 0.7658, 0.6802, 0.9156], ["O", 0.4438, 0.4526, 0.6799], ["O", 0.5675, 0.3931, 0.9017], ["Ta", 0.8058, 0.6343, 0.8299], ["O", 0.2085, 0.6722, 0.6721], ["O", 0.173, 0.8805, 0.9654], ["Y", 0.7639, 0.0336, 0.8714], ["O", 0.1063, 0.7889, 0.8699], ["O", 0.0296, 0.627, 0.7611], ["O", 0.399, 0.189, 0.6658], ["Y", 0.8115, 0.8039, 0.6508], ["O", 0.1476, 0.3177, 0.6185], ["Ta", 0.8498, 0.211, 0.8062], ["O", 0.4208, 0.9903, 0.8572], ["O", 0.6515, 0.9574, 0.919], ["Ta", 0.7161, 0.3746, 0.8778], ["Ta", 0.9627, 0.3924, 0.9229], ["O", 0.5211, 0.2641, 0.8512], ["O", 0.142, 0.1511, 0.6675], ["O", 0.5114, 0.8636, 0.666], ["O", 0.0889, 0.901, 0.9134], ["Ta", 0.0167, 0.2016, 0.648], ["O", 0.8381, 0.0246, 0.6632], ["O", 0.0318, 0.8609, 0.668], ["Ta", 0.1091, 0.1776, 0.8012], ["O", 0.9161, 0.1992, 0.917], ["O", 0.7004, 0.2003, 0.8839], ["O", 0.999, 0.3303, 0.6691], ["O", 0.885, 0.9568, 0.9033], ["Ta", 0.3377, 0.8027, 0.6457], ["O", 0.5874, 0.8133, 0.867], ["Ta", 0.4698, 0.8228, 0.9365], ["O", 0.3448, 0.1719, 0.9696], ["O", 0.2812, 0.6183, 0.8552], ["Y", 0.4768, 0.4666, 0.7766], ["O", 0.8555, 0.817, 0.8521], ["O", 0.2438, 0.3333, 0.7812], ["O", 0.4566, 0.6424, 0.9166], ["Ta", 0.3029, 0.4331, 0.934], ["O", 0.2027, 0.8581, 0.6207], ["Ta", 0.2171, 0.0452, 0.6487], ["O", 0.2316, 0.2313, 0.9278], ["Y", 0.0596, 0.5735, 0.8461], ["O", 0.1643, 0.4847, 0.9211], ["O", 0.2627, 0.1066, 0.8755], ["O", 0.2921, 0.9346, 0.6704], ["Ta", 0.516, 0.3767, 0.6515], ["O", 0.4817, 0.9593, 0.965], ["O", 0.8296, 0.1513, 0.966], ["O", 0.6525, 0.3511, 0.9655], ["O", 0.4093, 0.0446, 0.7477], ["O", 0.1422, 0.8474, 0.7252], ["O", 0.9803, 0.4671, 0.9626], ["Ta", 0.5858, 0.5559, 0.71], ["O", 0.3431, 0.8193, 0.9095], ["O", 0.5046, 0.9906, 0.6197], ["Ta", 0.2838, 0.9397, 0.8852], ["O", 0.9808, 0.3989, 0.8129], ["O", 0.0196, 0.0079, 0.6209], ["O", 0.9549, 0.4333, 0.8831], ["O", 0.9933, 0.5003, 0.6195], ["O", 0.808, 0.64, 0.9656], ["Ta", 0.3688, 0.3031, 0.8643], ["Ta", 0.9175, 0.7934, 0.8893], ["O", 0.8396, 0.1681, 0.6195], ["O", 0.4961, 0.4859, 0.6203], ["O", 0.8414, 0.5991, 0.8731], ["O", 0.3565, 0.664, 0.9645], ["O", 0.7723, 0.4325, 0.8369], ["O", 0.6839, 0.4623, 0.6739], ["O", 0.768, 0.6073, 0.7338], ["Ta", 0.4398, 0.6284, 0.8727], ["O", 0.9898, 0.007, 0.9635], ["Ta", 0.887, 0.5311, 0.7351], ["O", 0.6528, 0.3403, 0.6215], ["Ta", 0.5145, 0.1155, 0.8218], ["O", 0.9425, 0.1384, 0.8323], ["O", 0.9596, 0.5737, 0.6962], ["Ta", 0.6709, 0.0254, 0.6479], ["O", 0.6887, 0.1806, 0.6661], ["O", 0.8057, 0.4436, 0.92], ["O", 0.4887, 0.2569, 0.7929], ["O", 0.504, 0.519, 0.8512], ["Ta", 0.8335, 0.0136, 0.9393], ["Ta", 0.5554, 0.221, 0.7571], ["O", 0.6792, 0.6029, 0.8006], ["O", 0.9445, 0.1618, 0.7786], ["Ta", 0.117, 0.7754, 0.69], ["O", 0.3358, 0.6758, 0.6181], ["O", 0.3699, 0.961, 0.8036], ["O", 0.8301, 0.6652, 0.6205], ["O", 0.1209, 0.0208, 0.7894], ["O", 0.2425, 0.2626, 0.8346], ["O", 0.1821, 0.3568, 0.967], ["O", 0.689, 0.7229, 0.6897], ["O", 0.6781, 0.0914, 0.8328], ["O", 0.4964, 0.5969, 0.7385], ["O", 0.6775, 0.8551, 0.62], ["Y", 0.8509, 0.4127, 0.6547], ["Y", 0.1892, 0.8752, 0.7721], ["O", 0.6635, 0.1736, 0.7872], ["O", 0.3208, 0.4126, 0.8908], ["O", 0.3222, 0.1644, 0.6169], ["O", 0.4896, 0.4855, 0.9611], ["O", 0.9857, 0.6968, 0.8153], ["Ta", 0.6781, 0.4996, 0.9381], ["O", 0.3698, 0.063, 0.9199], ["O", 0.5195, 0.361, 0.7391], ["O", 0.6782, 0.8512, 0.9643]]}, "definitions": "The barrier for holes is the channel's valence edge less the insulator's, and that for electrons is the insulator's conduction edge less the channel's. By our own rule, the glass's valence edge passes over one filled level for every 20 anions, which in oxides usually puts it 0.2 to 0.7 eV under the highest, and with nitrogen can put it further. Its conduction edge passes over up to as many empty levels that are spread over fewer than ten atoms.", "run_times": ["r²SCAN and HSE06 on the channel's crystal (8 atoms): 8 s on 16 vCPUs (Intel Xeon).", "melt, quench and vibrations of the glass with PET-MAD, 6 runs (99 atoms): 1,159 to 2,492 s each on 4 vCPUs (AMD EPYC, Intel Xeon).", "r²SCAN relaxation of the glass in the DFT code, 6 runs (99 atoms): 208 to 518 s each on 16 vCPUs (AMD EPYC, Intel Xeon).", "levels of the glass in the DFT code, once with HSE06 and twice with dielectric-dependent PBE0, 6 runs (99 atoms): 199 to 825 s each on 16 vCPUs (AMD EPYC, Intel Xeon).", "melt and quench of the insulator on the channel with PET-MAD, 10 runs (279 atoms): 1,349 to 1,879 s each on 16 vCPUs (AMD EPYC).", "r²SCAN relaxation of the stack in the DFT code, 10 runs (375 atoms): 204 to 418 s each on 16 vCPUs (AMD EPYC, Intel Xeon)."]}